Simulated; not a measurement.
{"formula": "TbIr2Ge2", "space_group": "P4/nmm", "property": "orbital make-up of the electronic states", "method": {"name": "r²SCAN, with Löwdin's projections of the states", "program": "our DFT code", "known_error": "In our tests on 61 crystals, our DFT code and VASP agreed within 0.05 eV on a centre and 1 point on a share nine times in ten, but another choice of orbitals often changes a share by 10 to 60% of itself, and typically moves a centre by 0.1 eV, or by 0.3 for an early metal's d and 0.7 for a metal's p."}, "notes": ["Our DFT code projects the states on free atoms' orbitals, made orthogonal by Löwdin's method, and our own script averages over energy, so counts and shares are approximate.", "A shell's centre is the mean energy of the middle 80% of its filled states, over all its element's atoms, and its marks are the means around their 10% and 90% points. Its count includes its share of the bonds, so a formally empty shell has one too.", "Energies are from the Fermi level, and states are counted down to −12 eV, or −17 for Tb 5d, Ge 4s and Ge 4p. A shell may have gaps between its marks, so its centre is a mean and needn't be a level. Weight in a distant band can pull a mark far out, and the centre too.", "Densities of states are of both spins, and are converged to about 5%, except beside narrow peaks and in dips. Those at the Fermi level are averaged over about 0.1 eV, so beside a steep edge they take in its tail.", "The rest of the states lies in shells that aren't named, such as most elements' outer s, or in no orbital, as between the atoms. Most metals' empty p shells aren't projected on, so their neighbours' counts and shares take in part of that weight.", "The d shell of Tb is wide enough to take in part of the neighbours' states, so its weight in the filled states and at the Fermi level can be too high.", "These states are calculated without spin–orbit coupling, which would split Ir 5d.", "The remaining notes are on the crystal's structure and ground state.", "Tb is calculated as trivalent, with its 4f electrons held in the core, so their moment and levels are left out. Its PAW file is pslibrary's, regenerated with an added f projector that was set by agreement with VASP.", "The ground state's values with spin–orbit coupling are our DFT code's without it, plus the changes that VASP finds in r²SCAN, since our DFT code can't add it with our PAW files that hold 4f electrons in the core."], "structure": {"origin_choice": 2, "cell": {"a": 4.199, "c": 10.056}, "sites": [["Tb", "2c", 0.25, 0.25, 0.2531], ["Ir", "2a", 0.75, 0.25, 0], ["Ir", "2c", 0.25, 0.25, 0.6292], ["Ge", "2b", 0.75, 0.25, 0.5], ["Ge", "2c", 0.25, 0.25, 0.8679]], "relaxed_in": "r²SCAN", "starting_structure": "a calculated one from the Materials Project"}, "values": {"filled_shells": {"Tb 5d": {"electrons_per_atom": 2.1, "centre_eV": -2.86, "lower_mark_eV": -8.2, "upper_mark_eV": -0.3}, "Ir 5d": {"electrons_per_atom": 8.1, "centre_eV": -3.16, "lower_mark_eV": -5.6, "upper_mark_eV": -1.3}, "Ge 4s": {"electrons_per_atom": 1.3, "centre_eV": -9.71, "lower_mark_eV": -11.4, "upper_mark_eV": -4.3}, "Ge 4p": {"electrons_per_atom": 2.8, "centre_eV": -4.22, "lower_mark_eV": -6.9, "upper_mark_eV": -0.9}}, "states_at_the_fermi_level_per_eV_per_atom": 0.45, "mean_states_per_eV_per_atom_in_ranges_from_the_fermi_level": {"−1.5 to 0 eV": 0.51, "−0.3 to 0 eV": 0.52, "0 to 0.3 eV": 0.37, "0 to 1.5 eV": 0.4}, "shares_at_the_fermi_level_percent": {"Ir 5d": 36, "Tb 5d": 28, "Ge 4p": 27, "Ge 4s": 3, "the rest": 6}, "states_at_the_fermi_level_per_eV_per_atom_of_its_element": {"Tb 5d": 0.62, "Ir 5d": 0.4, "Ge 4s": 0.034, "Ge 4p": 0.31}}, "ground_state": {"method": "r²SCAN", "program": "our DFT code", "energy_above_hull_meV_per_atom": 3, "magnetic_order_without_4f_moments": "none"}, "notes_on_the_results": {"notes": ["Within 1.5 eV of the Fermi level the density of states, per eV and atom and averaged over about 0.1 eV, is highest (0.56) at −0.30 eV. Within 1.5 eV of the Fermi level it is lowest (0.31) at +0.35 eV."]}, "run_times": {"this_property": ["Our DFT code, r²SCAN single point with density of states (10 atoms, 324 k-points, 1,792-point k-mesh for the density of states): 20 s on 16 vCPUs (AMD EPYC)."]}}